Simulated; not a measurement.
{"formula": "MnHf3Se6", "space_group": "R-3", "property": "relaxed structure and formation energy", "method": {"name": "r²SCAN", "program": "dft", "known_error": "On magnetic metals in our tests, it missed measured formation enthalpies by 0.08 eV per atom and volumes by 2% on average. Its competing phases and elements may have used any of our builds. Put on one zero, their energies agreed within 0.13 meV per atom in nine of ten, but about one magnetic run in fifty ended in another state."}, "notes": ["A learned potential took the relaxation's first steps, and DFT finished it. No distortion of lower symmetry was looked for, except any that an order of spins or orbitals brings, so the crystal may be unstable against one.", "The values with spin–orbit coupling rest on a further run, with no atom moved and the spins started along c. All the others leave it out.", "The hull is built from a list of measured and predicted phases of these elements, in the same method. Most of those were relaxed by a learned potential and then loosely by DFT, which in a few left the potential's cell as it was.", "In our tests the cohesive energies of 22 transition metals missed by 0.4 eV per atom on average, and a compound carries its elements' errors in proportion.", "The states at the Fermi level are averaged over about 0.1 eV.", "A label such as Hf1 counts that element's sites, in the structure's order.", "Our list of phases has no other structure of this formula, so none was compared.", "Without a U, r²SCAN can turn an insulating sulfide or selenide with moments into a metal, as r²SCAN did GaV₄S₈ in our tests, though most such metals had no gap in HSE06 either.", "r²SCAN can give a metal moments that are too large, or that the real one lacks, and can choose the wrong order."], "values": {"formation_energy_eV_per_atom": -1.391, "energy_above_hull_meV_per_atom": 8, "cohesive_energy_eV_per_atom": 5.14, "band_gap_eV": 0.0, "states_at_fermi_level_per_eV_per_atom": 0.3, "unenhanced_sommerfeld_coefficient_mJ_per_K2_per_mol_of_atoms": 0.71, "density_g_per_cm3": 7.71, "volume_Å3_per_atom": 22.93, "magnetic_order": "antiferromagnetic", "kind_of_order_is_decided_in_this_method": true, "net_moment_μB_per_formula_unit": 0.0, "formation_energy_with_spin_orbit_eV_per_atom": -1.388, "band_gap_with_spin_orbit_eV": 0.0, "states_at_fermi_level_with_spin_orbit_per_eV_per_atom": 0.3, "dimensions_of_bonding": 3, "is_polar": false, "nearest_neighbours_Å": {"Mn–Se": 2.67, "Hf–Se": 2.68}, "neighbours": {"Mn": "6 Se at 2.67 Å and 2 Hf at 3.15 Å [MnSe₆ octahedron]", "Hf1": "6 Se at 2.68 Å [HfSe₆ octahedron]", "Hf2": "6 Se (3 at 2.69 and 3 at 2.70 Å) and 1 Mn at 3.15 Å [HfSe₆ octahedron]", "Se": "1 Mn at 2.67 Å and 3 Hf (1 at 2.68, 1 at 2.69 and 1 at 2.70 Å)"}, "shortest_distances_of_other_pairs_Å": {"Hf–Hf": 3.74}, "lowest_mixture_of_other_formulas": [{"formula": "HfSe2", "space_group": "P-3m1", "share_of_atoms": 0.9, "formation_energy_eV_per_atom": -1.554, "structure_is_from": "the Materials Project"}, {"formula": "Mn", "share_of_atoms": 0.1}], "energy_above_that_mixture_meV_per_atom": 8}, "structure": {"cell": {"a": 6.474, "c": 18.951}, "sites": [["Mn", "3a", 0, 0, 0], ["Hf", "3b", 0, 0, 0.5], ["Hf", "6c", 0, 0, 0.1664], ["Se", "18f", -0.0007, 0.3357, 0.9179]], "relaxed_in": "r²SCAN", "before_relaxation": {"source": "a guess, made by putting other elements into a known structure and scaling its cell", "space_group": "R-3", "cell": {"a": 6.418, "c": 19.15}, "sites": [["Mn", "3a", 0, 0, 0], ["Hf", "3b", 0, 0, 0.5], ["Hf", "6c", 0, 0, 0.1651], ["Se", "18f", 0.0002, 0.3387, 0.9173]]}}, "notes_on_the_results": {"notes": ["Through its 6 Se, Mn shares faces with 2 Hf, and corners with 12 Hf. Through its 6 Se, Hf1 shares edges with 6 Hf, and corners with 6 Mn. Through its 6 Se, Hf2 shares a face with 1 Mn, edges with 6 Hf, and corners with 3 Mn.", "The formation energy is relative to antiferromagnetic δ-Mn (lower in r²SCAN than its usual form), hcp Hf and trigonal Se."]}, "run_times": {"relaxation_and_ground_state": ["The learned potential PET-OMat, first guess at the structure, which DFT may not use (10 atoms): 11 s on 4 vCPUs (AMD EPYC).", "r²SCAN single point, 4 runs (10 atoms, spin-polarised): from 9 s to 17 s (both of those: 4×4×4 k-mesh, light settings) on 4 vCPUs (AMD EPYC), summing to 54 s.", "r²SCAN single point, 9 runs (spin-polarised): from 7 s (10 atoms, 196 k-points, light settings) to 1.8 min (20 atoms, 256 k-points) on 16 vCPUs, summing to 4.2 min.", "r²SCAN relaxation, 4 runs (spin-polarised): from 23 s (10 atoms, 196 k-points, 6 steps) to 76 s (20 atoms, 90 k-points, 4 steps) on 16 vCPUs, summing to 3.6 min.", "r²SCAN single point with band energies (20 atoms, 256 k-points, bands at 274 k-points, spin-polarised): 4.5 min on 16 vCPUs (AMD EPYC).", "r²SCAN single point with density of states (20 atoms, 48 k-points, 384-point k-mesh for the density of states, spin-polarised): 2.0 min on 16 vCPUs (AMD EPYC).", "r²SCAN+SOC single point with density of states (20 atoms, 48 k-points, 384-point k-mesh for the density of states): 5.1 min on 16 vCPUs (AMD EPYC).", "Together these used 5.2 vCPU-hours."]}}